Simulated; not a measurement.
{"formula": "Ba7InBi2O2", "space_group": "I4/mmm", "property": "orbital make-up of the electronic states", "method": {"name": "r²SCAN+rVV10, with Löwdin's projections of the states", "program": "our DFT code", "known_error": "In our tests on 61 crystals, our DFT code and VASP agreed within 0.05 eV on a centre and 1 point on a share nine times in ten, but another choice of orbitals often changes a share by 10 to 60% of itself, and typically moves a centre by 0.1 eV, or by 0.3 for an early metal's d and 0.7 for a metal's p."}, "notes": ["Our DFT code projects the states on free atoms' orbitals, made orthogonal by Löwdin's method, and our own script averages over energy, so counts and shares are approximate.", "A shell's centre is the mean energy of the middle 80% of its filled states, over all its element's atoms, and its marks are the means around their 10% and 90% points. Its count includes its share of the bonds, so a formally empty shell has one too.", "What a shell has below the lowest energy that is counted, as in the 2s bands of N, O and F, is left out, so its count can be short.", "Energies are from the Fermi level, and states are counted down to −12 eV, or −17 for Ba 5p, In 5s and Bi 6s. A shell may have gaps between its marks, so its centre is a mean and needn't be a level. Weight in a distant band can pull a mark far out, and the centre too.", "Densities of states are of both spins, and are converged to about 5%, except beside narrow peaks and in dips. Those at the Fermi level are averaged over about 0.1 eV, so beside a steep edge they take in its tail.", "The rest of the states lies in shells that aren't named, such as most elements' outer s, or in no orbital, as between the atoms. Most metals' empty p shells aren't projected on, so their neighbours' counts and shares take in part of that weight.", "The empty d shell of Ba is projected on for the shares, and not for the counts.", "The d shell of Ba is wide enough to take in part of the neighbours' states, so its weight at the Fermi level can be too high.", "These states are calculated without spin–orbit coupling, which would split Ba 5p, Bi 6p and In 5p.", "The remaining notes are on the crystal's structure and ground state.", "r²SCAN+rVV10 can give a metal moments that are too large, or that the real one lacks, and can choose the wrong order."], "caution": "The crystal's structure or ground state is in some doubt; see the notes after the results.", "structure": {"cell": {"a": 5.342, "c": 29.72}, "sites": [["Ba", "2a", 0, 0, 0], ["Ba", "4e", 0, 0, 0.1999], ["Ba", "8g", 0, 0.5, 0.0961], ["In", "2b", 0, 0, 0.5], ["Bi", "4e", 0, 0, 0.3192], ["O", "4e", 0, 0, 0.096]], "relaxed_in": "r²SCAN+rVV10", "starting_structure": "a calculated one from the Alexandria database"}, "values": {"filled_shells": {"Ba 5p": {"electrons_per_atom": 5.9, "centre_eV": -14.16, "lower_mark_eV": -14.6, "upper_mark_eV": -13.5}, "In 5s": {"electrons_per_atom": 1.6, "centre_eV": -4.76, "lower_mark_eV": -5.1, "upper_mark_eV": -4.3}, "In 5p": {"electrons_per_atom": 3.3, "centre_eV": -0.58, "lower_mark_eV": -1.4, "upper_mark_eV": -0.2}, "Bi 6s": {"electrons_per_atom": 1.8, "centre_eV": -10.22, "lower_mark_eV": -10.5, "upper_mark_eV": -10.2}, "Bi 6p": {"electrons_per_atom": 4.8, "centre_eV": -1.75, "lower_mark_eV": -2.3, "upper_mark_eV": -1.3}, "O 2p": {"electrons_per_atom": 5.3, "centre_eV": -3.62, "lower_mark_eV": -4.2, "upper_mark_eV": -2.9}}, "states_at_the_fermi_level_per_eV_per_atom": 0.12, "mean_states_per_eV_per_atom_in_ranges_from_the_fermi_level": {"−1.5 to 0 eV": 0.35, "−0.3 to 0 eV": 0.28, "0 to 0.3 eV": 0.25, "0 to 1.5 eV": 0.51}, "shares_at_the_fermi_level_percent": {"Ba 5d": 48, "In 5p": 39, "Bi 6p": 5, "the rest": 7}, "states_at_the_fermi_level_per_eV_per_atom_of_its_element": {"Ba 5d": 0.1, "In 5s": 0.004, "In 5p": 0.58, "Bi 6s": 0.002, "Bi 6p": 0.034, "O 2p": 0.001}}, "ground_state": {"method": "r²SCAN+rVV10", "program": "our DFT code", "energy_above_hull_meV_per_atom": 13, "magnetic_order": "antiferromagnetic"}, "notes_on_the_results": {"notes": ["Within 1.5 eV of the Fermi level the density of states, per eV and atom and averaged over about 0.1 eV, is highest (1.02) at the lower end of that range. Within 1.5 eV of the Fermi level it is lowest (0.065) at +0.40 eV.", "The remaining notes are on the crystal's structure and ground state.", "In its magnetic order, a distortion strains the crystal by up to 0.4% and shifts atoms by up to 0.04 Å, which is averaged out in the structure that is given.", "The ground state's bands, in r²SCAN+rVV10, touch or overlap only slightly, and that functional can close a real gap.", "Spin–orbit coupling takes the ground state's density of states at the Fermi level from 0.12 to 0.16 per eV per atom."]}, "run_times": {"this_property": ["Our DFT code, r²SCAN+rVV10 single point with density of states, 2 runs (48 atoms, 75 k-points, 405-point k-mesh for the density of states, spin-polarised): 71 to 79 min each on 16 vCPUs (AMD EPYC).", "Our DFT code, r²SCAN+rVV10 single point with density of states, 2 runs (48 atoms, 75 k-points, 405-point k-mesh for the density of states, spin-polarised): 20 to 22 min each on 32 vCPUs (AMD EPYC).", "Our DFT code, r²SCAN+rVV10 single point with density of states, with its SCF unconverged, 2 runs (48 atoms, 75 k-points, 405-point k-mesh for the density of states, spin-polarised): 36 to 42 min each on 16 vCPUs (AMD EPYC).", "Together these used 83 vCPU-hours.", "Of these, the runs added for the analysis of the shells (methods run: r²SCAN+rVV10) used 40 vCPU-hours.", "Of these, the runs added for the analysis of the Fermi level (methods run: r²SCAN+rVV10) used 43 vCPU-hours.", "A calculation may also rest on runs that weren't added for it."]}}